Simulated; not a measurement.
{"formula": "Mn3SnN", "space_group": "Pm-3m", "property": "optical response and colour of a metal", "method": {"name": "r²SCAN", "program": "dft", "known_error": "In our tests on 21 metals, its reflectance near 633 nm missed the measured one by 4 percentage points in the median, but by 19 to 28 in copper, TiN and AuAl₂, and in an earlier test by 38 in VN."}, "notes": ["The spectrum is that of independent particles, without local fields or spin–orbit coupling. The free electrons' damping isn't calculated, but taken as 0.1 eV. The transitions between bands are smeared by 0.1 eV, and their lifetimes, which would smooth peaks and dips, are left out.", "A reflectance is a flat surface's at normal incidence, and the colour is that of its mirror reflection in daylight. They and ε are means over polarisations. The film is free-standing and has that mean ε, and the sunlight is AM1.5G. The sphere is far smaller than the wavelength, and a value for a range is a mean over photon energy. The dip is the lowest clear local minimum from 390 to 750 nm, and its place is only rough.", "These are the figures of the magnetic order that is given, and can change much with that order. The plasma energy and colour can be far off if the moments are false. Its magnetic order, with its orbitals, has less symmetry than the structure, and so adds to any difference between polarisations. Domains, or warmth, would average that part out.", "The lowest plasmon is taken as the first energy at which ε₁ rises through zero with an ε₂ under 2, or under 5 if that zero is sharp. The strongest peak of energy loss can lie far higher. Over 8 eV ε₁ often grazes zero, so the plasmon can be many eV wide, and another zero could have counted. Its energy hasn't been tested against measurement.", "The remaining notes are on the crystal's structure and ground state.", "A non-collinear magnetic order, of which none was calculated, may be lower.", "r²SCAN can give a metal moments that are too large, or that the real one lacks, and can choose the wrong order.", "r²SCAN's large moments on Mn made several metals' volumes over 5% too large in our tests."], "caution": "The crystal's structure or ground state is in some doubt; see the notes after the results.", "values": {"unscreened_plasma_energy_of_free_electrons_eV": 2.7, "polarisation_of_plasmon_and_onset": "in the direction in which the crystal conducts best", "lowest_plasmon_eV": 15.56, "interband_onset_eV": null, "reflectance_percent": {"450 nm": 41, "550 nm": 50, "633 nm": 55, "650 nm": 55}, "permittivity_at_633_nm": {"ε1": -1.7, "ε2": 19}, "dip_in_reflectance": {"wavelength_nm": 440, "reflectance_percent": 41}, "interband_ε2": {"0.5 eV": 70, "0.75 eV": 48, "1 eV": 39, "1.25 eV": 27, "1.5 eV": 23, "2 eV": 18, "3 eV": 12, "5 eV": 6.7}, "plasmonic_quality_−ε1/ε2_at_633_nm": 0.09, "colour_CIELAB": {"L*": 76, "a*": 1, "b*": 9, "C*": 9}, "sunlight_absorbed_by_an_opaque_piece_percent": 45, "daylight_through_a_10_nm_film_percent": 29, "width_of_hyperbolic_range_eV": null, "absorption_of_a_small_sphere_in_water_um2_per_um3": {"400 to 700 nm": 17, "700 to 1350 nm": 5.4}, "mean_interband_ε2_from_800_to_2500_nm": 39}, "structure": {"cell": {"a": 4.087}, "sites": [["Mn", "3c", 0, 0.5, 0.5], ["Sn", "1a", 0, 0, 0], ["N", "1b", 0.5, 0.5, 0.5]], "relaxed_in": "r²SCAN", "starting_structure": "a measured one from the Crystallography Open Database"}, "ground_state": {"method": "r²SCAN", "program": "dft", "energy_above_hull_meV_per_atom": 0, "magnetic_order": "antiferromagnetic", "kind_of_order_is_decided_in_this_method": false}, "notes_on_the_results": {"notes": ["The free electrons' plasma energy is 2.70 eV (2.8 at 45° from b, 2.8 at 35° from a and 2.4 at 55° from c). The plasmon is given for light polarised in the direction in which the crystal conducts best. That polarisation's ε₁ first rises through zero at 0.28 eV, but with an ε₂ of 77 that is too damped to count as a plasmon. The lowest zero that is sharp, or has little loss, is the plasmon at 15.56 eV.", "Up to 8 eV, the mean ε₂ of the transitions between bands has a local peak of 70 at 0.5 eV. For light polarised in the direction in which the crystal conducts best, the ε₂ of the transitions between bands is already over 1 at 0.3 eV, the lowest energy that is looked at, so no onset is given. A clear window, in which it stays under 1 just above the plasmon, is looked for only where the plasmon lies under 5 eV.", "At 633 nm, by axis, ε is −3.0 + 18i at 35° from b, −3.0 + 18i at 43° from a and 0.82 + 20i at 55° from c. Depending on the polarisation, the reflectance runs from 53 to 56%, a contrast of 3 points.", "The absorption of a small sphere of it in water has no strong, clear peak between 0.5 and 5 eV, but rises to 70 μm² per μm³ by 5 eV. The sphere's plasmon needs ε₁ near −3.5 and a small ε₂.", "From 1.21 eV to 1.62 eV, ε₁ is negative for one polarisation and positive for another, and that is the widest of several such stretches. But to count as hyperbolic it has to be larger in size than ε₂ in both, and no such range is 0.05 eV wide. Within that stretch it comes nearest at 1.31 eV, where ε is −3.3 + 26i at 45° from b and 3.1 + 23i at 55° from c.", "The order of its spins splits polarisations that the structure makes alike, so its contrast between polarisations and any hyperbolic range may owe something to that order, and aren't given as values.", "The remaining notes are on the crystal's structure and ground state.", "The magnetic order is undecided, since the lowest states are too close to rank with confidence.", "In its magnetic order, a distortion strains the crystal by up to 2.7%, which is averaged out in the structure that is given."]}, "run_times": {"this_property": ["r²SCAN single point with independent-particle optics (10 atoms, 9×9×9 k-mesh, 73 empty bands, spin-polarised): 9.5 min on 16 vCPUs (AMD EPYC)."]}}